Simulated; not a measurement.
{"formula": "MnPd3Pt12", "space_group": "P4/mmm", "property": "magnetic ground state among collinear orders", "method": {"name": "r²SCAN", "program": "dft", "known_error": "On metals of V to Ni other than oxides and halides in our tests, it told rightly whether a magnet has a net moment or is an antiferromagnet in 82 of 96, made strong magnets' net moments 14% too large on average, and gave moments to 13 of 22 that have no magnetic order. Its competing phases and elements may have used any of our builds. Put on one zero, their energies agreed within 0.13 meV per atom in nine of ten, but about one magnetic run in fifty ended in another state."}, "notes": ["The moments are spins alone, and a site's is that within a sphere whose radius is about 0.4 of its atom's shortest bond.", "A label such as Pd1 counts that element's sites, in the structure's order.", "The values with spin–orbit coupling rest on a further run, with no atom moved and the spins started along c. All the others leave it out.", "Moments that are too large can reverse the polarisation's sign, as they do in iron.", "In our tests r²SCAN made most magnetic metals' net moments too large, a few by over half. A weak moment can be several times too large, and even a large one may not be real."], "caution": "Some of these results are doubtful; see the notes after them.", "values": {"magnetic_order": "ferrimagnetic", "kind_of_order_is_decided_in_this_method": false, "net_moment_μB_per_formula_unit": 1.63, "magnetisation_T": 0.079, "site_moments_μB": {"Mn": [4.09, -4.09], "Pd1": 0.27, "Pd2": [0.2, 0.07], "Pt1": [0.28, -0.24], "Pt2": 0.18, "Pt3": [0.17, -0.01], "Pt4": [0.21, -0.15], "Pt5": [0.18, 0.15]}, "spin_polarisation_at_fermi_level_percent": -13, "with_spin_orbit": {"sizes_of_spin_moments_μB": {"Mn": 4.07, "Pd": 0.02, "Pt": {"from": 0.0, "to": 0.22}}, "net_spin_moment_μB_per_formula_unit": 0.01}, "without_it_on_the_same_k_points": {"sizes_of_spin_moments_μB": {"Mn": 4.09, "Pd": {"from": 0.12, "to": 0.29}, "Pt": {"from": 0.01, "to": 0.26}}, "net_spin_moment_μB_per_formula_unit": 1.67}, "list_of_orders": [{"order": "the ground state's order (spins opposed in none of the Mn–Mn pairs at 3.91 Å and all at 15.78 Å)", "energy_meV_per_magnetic_atom": -11.4}, {"order": "parallel spins", "energy_meV_per_magnetic_atom": 0}, {"order": "spins opposed in half of the Mn–Mn pairs at 3.91 Å and all at 15.78 Å", "energy_meV_per_magnetic_atom": 44}, {"order": "spins opposed in half of the Mn–Mn pairs at 3.91 Å and none at 15.78 Å", "energy_meV_per_magnetic_atom": 44}, {"order": "spins opposed in all of the Mn–Mn pairs at 3.91 Å and all at 15.78 Å", "energy_meV_per_magnetic_atom": 82}]}, "structure": {"cell": {"a": 3.919, "c": 15.747}, "sites": [["Mn", "1a", 0, 0, 0], ["Pd", "1b", 0, 0, 0.5], ["Pd", "2g", 0, 0, 0.2502], ["Pt", "1c", 0.5, 0.5, 0], ["Pt", "1d", 0.5, 0.5, 0.5], ["Pt", "2h", 0.5, 0.5, 0.2486], ["Pt", "4i", 0, 0.5, 0.1226], ["Pt", "4i", 0, 0.5, 0.3752]], "relaxed_in": "r²SCAN", "starting_structure": "a calculated one from the Alexandria database"}, "ground_state": {"method": "r²SCAN", "program": "dft", "energy_above_hull_meV_per_atom": 0}, "notes_on_the_results": {"notes": ["By their coarse meshes of k-points, the list's energies can be several meV off.", "The polarisation is averaged over about 0.1 eV, and is negative since it favours the minority spin.", "The magnetic order is undecided, since the lowest states are too close to rank with confidence. One of them has a net moment of 7.3 μB per formula unit, and the values are for another. Spins are parallel out to 15.68 Å, and opposed in all of the Mn–Mn pairs at 15.75 Å and in none at 16.16 Å.", "This is the lowest state found from six collinear starts. The list's distances and energies, per Mn, are from rougher runs with fewer k-points, on the structure relaxed from parallel spins. With the two compared states relaxed and with the full k-points, this state lies 0.7 meV per Mn below parallel spins. The list leaves out further states, from +85 up."]}}